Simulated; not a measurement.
{"formula": "Sr2ScAu3Sn4", "space_group": "P-4m2", "property": "orbital make-up of the electronic states", "method": {"name": "r²SCAN, with Löwdin's projections of the states", "program": "our DFT code", "known_error": "In our tests on 61 crystals, our DFT code and VASP agreed within 0.05 eV on a centre and 1 point on a share nine times in ten, but another choice of orbitals often changes a share by 10 to 60% of itself, and typically moves a centre by 0.1 eV, or by 0.3 for an early metal's d and 0.7 for a metal's p."}, "notes": ["Our DFT code projects the states on free atoms' orbitals, made orthogonal by Löwdin's method, and our own script averages over energy, so counts and shares are approximate.", "A shell's centre is the mean energy of the middle 80% of its filled states, over all its element's atoms, and its marks are the means around their 10% and 90% points. Its count includes its share of the bonds, so a formally empty shell has one too.", "Energies are from the Fermi level, and states are counted down to −12 eV, or −17 for Sc 3d, Sn 5s and Sn 5p. A shell may have gaps between its marks, so its centre is a mean and needn't be a level. Weight in a distant band can pull a mark far out, and the centre too.", "Densities of states are of both spins, and are converged to about 5%, except beside narrow peaks and in dips. Those at the Fermi level are averaged over about 0.1 eV, so beside a steep edge they take in its tail.", "The rest of the states lies in shells that aren't named, such as most elements' outer s, or in no orbital, as between the atoms. Most metals' empty p shells aren't projected on, so their neighbours' counts and shares take in part of that weight.", "The empty d shell of Sr is projected on for the shares, and not for the counts.", "The d shells of Sr and Sc are wide enough to take in part of the neighbours' states, so their weight in the filled states and at the Fermi level can be too high.", "These states are calculated without spin–orbit coupling, which would split Au 5d and Sn 5p.", "The remaining notes are on the crystal's structure and ground state.", "r²SCAN puts grey tin, the reference for Sn, about 0.1 eV per atom too far below white tin, the metal (against the real difference in Mehl et al., arXiv:2010.07168). So a metal's formation energy can be about 0.1 eV too high for each Sn atom, as our fit to measured intermetallics also finds, with a wide scatter. That changes its energy above the hull only where elemental Sn is a competing phase."], "values": {"filled_shells": {"Sc 3d": {"electrons_per_atom": 1.8, "centre_eV": -1.46, "lower_mark_eV": -5.5, "upper_mark_eV": -0.2}, "Au 5d": {"electrons_per_atom": 9.7, "centre_eV": -4.85, "lower_mark_eV": -5.7, "upper_mark_eV": -3.6}, "Sn 5s": {"electrons_per_atom": 1.6, "centre_eV": -7.29, "lower_mark_eV": -9.7, "upper_mark_eV": -2.5}, "Sn 5p": {"electrons_per_atom": 3.3, "centre_eV": -2.57, "lower_mark_eV": -6.2, "upper_mark_eV": -0.5}}, "states_at_the_fermi_level_per_eV_per_atom": 0.34, "mean_states_per_eV_per_atom_in_ranges_from_the_fermi_level": {"−1.5 to 0 eV": 0.57, "−0.3 to 0 eV": 0.37, "0 to 0.3 eV": 0.31, "0 to 1.5 eV": 0.38}, "shares_at_the_fermi_level_percent": {"Sn 5p": 45, "Sc 3d": 21, "Sr 4d": 11, "Au 5d": 10, "Sn 5s": 6, "the rest": 7}, "states_at_the_fermi_level_per_eV_per_atom_of_its_element": {"Sr 4d": 0.18, "Sc 3d": 0.73, "Au 5d": 0.11, "Sn 5s": 0.05, "Sn 5p": 0.39}}, "structure": {"cell": {"a": 4.554, "c": 12.343}, "sites": [["Sr", "2g", 0, 0.5, 0.2553], ["Sc", "1a", 0, 0, 0], ["Au", "1b", 0.5, 0.5, 0], ["Au", "2g", 0, 0.5, 0.6386], ["Sn", "1c", 0.5, 0.5, 0.5], ["Sn", "1d", 0, 0, 0.5], ["Sn", "2g", 0, 0.5, 0.8581]], "relaxed_in": "r²SCAN", "starting_structure": "a calculated one from the Alexandria database"}, "ground_state": {"method": "r²SCAN", "program": "our DFT code", "energy_above_hull_meV_per_atom": 94, "magnetic_order": "none"}, "notes_on_the_results": {"notes": ["Within 1.5 eV of the Fermi level the density of states, per eV and atom and averaged over about 0.1 eV, is highest (0.71) at −0.75 eV. It stays above half of that from −2.48 to −0.28 eV, which reaches beyond those 1.5 eV. Within 1.5 eV of the Fermi level it is lowest (0.21) at +0.50 eV."]}, "run_times": {"this_property": ["Our DFT code, r²SCAN single point with density of states, 2 runs (10 atoms, 192 k-points, 1,350-point k-mesh for the density of states): 31 to 72 s each on 16 vCPUs.", "Of these, the runs added for the analysis of the shells (methods run: r²SCAN) used 19 vCPU-minutes.", "Of these, the runs added for the analysis of the Fermi level (methods run: r²SCAN) used 8.3 vCPU-minutes.", "A calculation may also rest on runs that weren't added for it."]}}